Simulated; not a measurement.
{"material": "amorphous SiO₂/largely crystalline HfO₂ with an oxide layer of Ac", "family": "dipole layers between amorphous silica and largely crystalline hafnia", "design": {"dopant": "Ac", "codopant": null, "share": 50}, "added_cations_1e14_per_cm2": {"Ac": 7.26}, "method": "Learned potentials made this structure. NEP89 quenched the two films, and PET-MAD relaxed them, and then, with every mass set to 25 u, melted the middle of the stack at 5000 K, held it at 3200 K for 4.5 ps, cooled it to 1400 K in 9 ps and then to 100 K, and relaxed it. r²SCAN at 500 eV (PAW, Γ point, dipole correction) then relaxed it for up to 12 steps, towards 0.12 eV/Å. Atoms tagged 0 stayed where the potentials put them, and those tagged 2 moved as one body. The undoped stacks' and crystalline oxides' values were calculated beforehand in the DFT code, with the same PAW files. A threshold shift is the vacuum step of a blank, which is the same stack with a layer of HfO₂, less this stack's.", "check_against_measurements": "This method missed its check: for six elements, differences between mean shifts were 0.32 V off, where 0.25 was allowed and predicting no change gives 0.44. That supports a large change's direction, and not its size. The other quantities are unchecked. No measured shift was compared for Ac.", "limits": "There is no silicon channel, gate metal or fixed charge, and the layer was put at the interface by hand. The potentials have no explicit long-range electrostatics. PET-MAD's energies favour large dipoles more than r²SCAN's do, so it probably exaggerates differences between layers. The slab's free faces can set its gap. The melt's height is fixed by an assumed volume for each oxide, which the added thickness mostly repeats.", "note": "This is one small glass. Its step scatters from glass to glass by 0.6 to 1.2 V, depending on the layer, so only the mean of many is a prediction. A state's shares are as the DFT code divides it among the atoms, and another division would give other shares.", "zero_of_the_shifts": "The blank only adds HfO₂ to HfO₂, which should shift nothing, yet its vacuum step lies 0.26 ± 0.05 V from that of the stack with no layer, for an unknown cause. So the zero of these shifts is unsure by about that much, and those from the blank were mostly more negative than the measured ones.", "threshold_shift_of_all_cells_V": {"mean": -0.705, "standard_error": 0.076, "cells": 128, "mean_from_the_stack_with_no_layer": -0.44}, "r2SCAN": {"vacuum_step_hafnia_less_silica_eV": -1.209, "slab_gap_eV": 3.629, "highest_filled_state_shares": {"O": 0.86, "Si": 0.01, "Hf": 0.0, "Ac": 0.13}, "lowest_empty_state_shares": {"O": 0.4, "Si": 0.0, "Hf": 0.6, "Ac": 0.0}, "threshold_shift_V": 0.293, "largest_force_left_eV_per_angstrom": 0.11, "dopants": {"Ac": {"effective_coordination_number": 6.07, "oxygen_bond_angstrom": 2.553, "share_of_its_oxygens_on_Si": 0.43, "share_of_its_oxygens_on_Hf": 0.66}}, "Si_O_Si_bridges": 42, "oxygens_on_one_Si": 12, "O_O_bonds": 0}, "structure_from_the_learned_potentials": {"cell_angstrom": [10.5, 10.5, 30.0], "elements": "O O O O O O O O O O Si O O Si O Si O Si Si Si O O Si O Si Si O O O O O O O O O Si Si Si Si O O O O Si Si Si Si O O O O O O Si O Si Si Si O Si Si O O O Si O O O O O O O O O Hf O O Hf O O O O Hf Hf O Hf Hf O O O O O O O Hf Hf Hf O O O Hf O O O O Hf O O O O O Hf Hf O O O O Hf O O O Hf Hf O O Hf Hf O O O Hf O Hf O O Hf Hf O Hf O Hf O O O Ac Ac Ac O O O Ac O O Ac O Ac Ac O O O O Ac O O", "tags": "11111101011001100110110011000111111010000000110010101101010001010100000021221212222211112112111112211221111222121222221121212211222221111121221111111111111111111111", "positions_angstrom": [[0.188, 7.061, 10.755], [3.473, 8.797, 11.379], [6.776, 0.522, 13.089], [10.374, 2.197, 10.812], [0.829, 2.755, 14.902], [7.078, 7.759, 14.01], [4.453, 9.65, 6.866], [1.063, 5.316, 16.439], [8.537, 1.467, 6.417], [9.655, 8.426, 13.128], [3.868, 7.511, 10.471], [7.376, 3.233, 5.104], [0.946, 4.693, 7.106], [1.271, 6.03, 11.485], [5.639, 0.215, 10.728], [6.876, 3.673, 9.028], [5.668, 2.308, 6.629], [5.447, 0.94, 12.164], [1.228, 3.074, 10.616], [7.638, 4.477, 6.145], [7.101, 4.91, 10.135], [6.976, 2.143, 9.49], [7.037, 1.801, 5.889], [3.736, 7.984, 8.925], [1.529, 5.741, 17.921], [9.732, 0.837, 10.242], [4.227, 7.091, 6.518], [0.634, 2.072, 6.697], [2.06, 8.692, 6.999], [8.076, 7.435, 9.844], [2.798, 6.365, 10.896], [5.453, 6.975, 10.857], [8.893, 3.327, 16.821], [8.309, 0.838, 11.068], [9.524, 0.472, 13.344], [10.15, 5.696, 7.13], [10.418, 9.78, 12.629], [1.544, 3.213, 7.435], [5.978, 0.838, 9.276], [6.539, 0.26, 5.512], [0.088, 8.867, 8.832], [5.784, 6.479, 8.494], [7.687, 3.846, 7.643], [4.573, 2.698, 7.755], [3.112, 9.441, 12.809], [6.692, 6.519, 9.823], [0.469, 8.68, 7.25], [9.09, 5.178, 6.004], [1.525, 9.802, 13.037], [5.279, 3.87, 8.67], [2.331, 2.612, 11.649], [10.352, 9.984, 6.474], [0.787, 4.602, 10.929], [8.622, 7.292, 13.725], [9.738, 0.863, 8.604], [8.248, 1.257, 12.655], [5.798, 6.813, 6.887], [9.722, 7.288, 9.488], [4.536, 1.378, 8.711], [9.944, 0.983, 7.004], [3.575, 8.362, 7.336], [5.444, 3.229, 18.602], [6.461, 5.6, 6.058], [4.096, 4.733, 13.96], [6.073, 9.755, 6.729], [5.258, 2.508, 12.283], [9.519, 5.755, 8.623], [6.605, 8.215, 6.577], [3.15, 3.108, 7.094], [6.627, 10.364, 8.145], [1.504, 2.949, 9.023], [10.481, 7.232, 6.732], [4.788, 1.331, 23.078], [2.252, 0.476, 18.474], [1.286, 8.052, 24.468], [1.284, 9.306, 22.885], [9.789, 0.468, 18.414], [6.535, 5.468, 23.368], [0.792, 2.223, 20.114], [1.288, 6.581, 23.08], [6.534, 4.093, 24.838], [8.282, 9.308, 22.885], [10.036, 5.47, 23.368], [4.788, 2.801, 24.47], [7.406, 8.482, 16.731], [1.73, 3.831, 20.754], [8.598, 0.668, 19.97], [9.993, 7.712, 21.499], [8.285, 6.584, 23.078], [1.743, 4.361, 18.781], [4.953, 0.828, 19.437], [1.289, 4.055, 22.888], [8.164, 9.228, 19.57], [6.59, 0.47, 21.222], [2.773, 9.032, 17.929], [4.951, 9.676, 20.722], [1.389, 0.289, 20.315], [3.038, 1.653, 24.896], [3.035, 4.094, 24.846], [3.535, 3.005, 20.709], [8.362, 4.399, 20.737], [10.031, 1.654, 24.895], [3.038, 6.905, 24.896], [0.389, 6.555, 18.799], [2.671, 5.76, 21.094], [6.935, 6.648, 16.057], [5.092, 7.204, 15.865], [6.535, 9.345, 24.843], [8.286, 1.336, 23.07], [4.786, 6.583, 23.076], [3.078, 2.483, 16.547], [10.033, 0.218, 23.369], [5.411, 2.565, 20.505], [6.534, 6.902, 24.895], [10.036, 6.904, 24.894], [4.792, 9.307, 22.883], [4.783, 4.056, 22.887], [3.035, 0.219, 23.368], [3.121, 0.026, 21.266], [8.008, 6.228, 20.059], [1.285, 1.331, 23.085], [4.41, 1.506, 17.557], [4.787, 8.052, 24.468], [6.037, 1.785, 16.404], [3.036, 9.345, 24.837], [8.286, 2.802, 24.464], [6.982, 3.546, 16.952], [6.713, 5.485, 17.694], [8.286, 4.06, 22.882], [6.54, 1.651, 24.893], [8.285, 8.053, 24.469], [10.034, 4.096, 24.839], [6.538, 0.216, 23.367], [1.372, 8.616, 16.638], [2.896, 6.648, 17.911], [1.053, 7.064, 20.682], [8.072, 7.966, 21.061], [6.064, 7.936, 21.038], [1.286, 2.804, 24.472], [6.355, 4.459, 21.046], [3.037, 5.466, 23.373], [10.031, 9.346, 24.84], [10.01, 0.19, 21.235], [1.43, 8.806, 19.67], [9.724, 4.345, 14.466], [0.74, 2.408, 17.317], [5.088, 6.159, 19.501], [1.26, 6.036, 13.094], [10.317, 5.028, 21.145], [8.025, 2.649, 19.833], [5.794, 9.556, 15.17], [8.513, 5.923, 12.869], [6.992, 4.624, 15.223], [6.227, 4.626, 12.852], [4.109, 0.295, 12.93], [2.88, 6.495, 14.992], [9.671, 8.54, 17.549], [4.257, 8.486, 19.288], [8.174, 2.802, 13.073], [9.061, 6.815, 15.267], [10.44, 10.065, 11.025], [2.951, 2.646, 13.9], [3.662, 8.571, 14.018], [4.156, 10.098, 16.843]]}, "structure_after_r2SCAN": {"cell_angstrom": [10.5, 10.5, 30.0], "elements": "O O O O O O O O O O Si O O Si O Si O Si Si Si O O Si O Si Si O O O O O O O O O Si Si Si Si O O O O Si Si Si Si O O O O O O Si O Si Si Si O Si Si O O O Si O O O O O O O O O Hf O O Hf O O O O Hf Hf O Hf Hf O O O O O O O Hf Hf Hf O O O Hf O O O O Hf O O O O O Hf Hf O O O O Hf O O O Hf Hf O O Hf Hf O O O Hf O Hf O O Hf Hf O Hf O Hf O O O Ac Ac Ac O O O Ac O O Ac O Ac Ac O O O O Ac O O", "tags": "11111101011001100110110011000111111010000000110010101101010001010100000021221212222211112112111112211221111222121222221121212211222221111121221111111111111111111111", "positions_angstrom": [[0.261, 7.052, 10.71], [3.523, 8.832, 11.339], [6.913, 0.501, 13.034], [10.415, 2.218, 10.804], [1.091, 2.59, 14.813], [7.337, 7.562, 13.897], [4.453, 9.65, 6.866], [1.424, 5.159, 16.305], [8.537, 1.467, 6.417], [9.875, 8.397, 13.047], [3.907, 7.529, 10.466], [7.376, 3.233, 5.104], [0.946, 4.693, 7.106], [1.339, 6.028, 11.459], [5.716, 0.152, 10.701], [6.876, 3.673, 9.028], [5.668, 2.308, 6.629], [5.59, 0.934, 12.117], [1.285, 3.074, 10.621], [7.638, 4.477, 6.145], [7.129, 4.929, 10.095], [6.984, 2.141, 9.479], [7.037, 1.801, 5.889], [3.736, 7.984, 8.925], [1.905, 5.569, 17.776], [9.831, 0.835, 10.236], [4.227, 7.091, 6.518], [0.634, 2.072, 6.697], [2.06, 8.692, 6.999], [8.1, 7.448, 9.834], [2.851, 6.368, 10.848], [5.498, 7.025, 10.836], [9.221, 3.228, 16.757], [8.411, 0.783, 11.039], [9.646, 0.414, 13.324], [10.15, 5.696, 7.13], [10.6, 9.781, 12.596], [1.544, 3.213, 7.435], [5.978, 0.838, 9.276], [6.539, 0.26, 5.512], [0.088, 8.867, 8.832], [5.784, 6.479, 8.494], [7.687, 3.846, 7.643], [4.573, 2.698, 7.755], [3.271, 9.47, 12.796], [6.713, 6.541, 9.81], [0.469, 8.68, 7.25], [9.09, 5.178, 6.004], [1.689, 9.827, 13.052], [5.279, 3.87, 8.67], [2.422, 2.596, 11.594], [10.352, 9.984, 6.474], [0.85, 4.603, 10.912], [8.911, 7.187, 13.612], [9.738, 0.863, 8.604], [8.391, 1.218, 12.622], [5.798, 6.813, 6.887], [9.747, 7.285, 9.492], [4.536, 1.378, 8.711], [9.944, 0.983, 7.004], [3.575, 8.362, 7.336], [5.906, 3.126, 18.469], [6.461, 5.6, 6.058], [4.4, 4.734, 13.886], [6.073, 9.755, 6.729], [5.453, 2.503, 12.152], [9.519, 5.755, 8.623], [6.605, 8.215, 6.577], [3.15, 3.108, 7.094], [6.627, 10.364, 8.145], [1.504, 2.949, 9.023], [10.481, 7.232, 6.732], [5.365, 1.083, 22.895], [2.768, 0.292, 18.366], [1.862, 7.804, 24.285], [1.86, 9.058, 22.702], [10.208, 0.315, 18.213], [7.111, 5.22, 23.185], [1.326, 2.006, 20.004], [1.865, 6.333, 22.897], [7.111, 3.845, 24.655], [8.859, 9.06, 22.702], [10.612, 5.222, 23.185], [5.364, 2.553, 24.287], [7.765, 8.398, 16.585], [2.286, 3.611, 20.572], [9.105, 0.425, 19.822], [10.559, 7.504, 21.376], [8.862, 6.336, 22.895], [2.114, 4.196, 18.647], [5.552, 0.679, 19.299], [1.865, 3.807, 22.705], [8.74, 8.985, 19.399], [7.193, 0.175, 21.067], [3.266, 8.83, 17.777], [5.523, 9.474, 20.529], [1.951, 0.071, 20.179], [3.614, 1.405, 24.712], [3.612, 3.846, 24.663], [4.11, 2.856, 20.517], [8.907, 4.195, 20.542], [10.607, 1.407, 24.712], [3.614, 6.657, 24.713], [0.775, 6.406, 18.636], [3.218, 5.562, 20.924], [7.212, 6.581, 15.948], [5.38, 7.175, 15.849], [7.112, 9.097, 24.66], [8.863, 1.088, 22.886], [5.362, 6.335, 22.893], [3.46, 2.346, 16.451], [10.61, -0.03, 23.186], [6.017, 2.401, 20.309], [7.111, 6.654, 24.712], [10.612, 6.656, 24.711], [5.368, 9.06, 22.7], [5.359, 3.808, 22.704], [3.612, -0.029, 23.185], [3.702, -0.184, 21.102], [8.623, 6.014, 19.849], [1.861, 1.083, 22.902], [4.797, 1.377, 17.446], [5.364, 7.804, 24.285], [6.362, 1.696, 16.233], [3.612, 9.098, 24.654], [8.862, 2.554, 24.281], [7.322, 3.457, 16.78], [7.062, 5.381, 17.565], [8.862, 3.812, 22.699], [7.117, 1.404, 24.71], [8.861, 7.805, 24.286], [10.611, 3.848, 24.656], [7.114, -0.032, 23.184], [1.882, 8.423, 16.464], [3.282, 6.458, 17.831], [1.557, 6.84, 20.478], [8.631, 7.711, 20.864], [6.631, 7.73, 20.858], [1.862, 2.556, 24.289], [6.949, 4.359, 20.964], [3.613, 5.218, 23.19], [10.607, 9.098, 24.657], [10.555, -0.028, 21.061], [1.963, 8.605, 19.529], [10.031, 4.28, 14.377], [1.096, 2.249, 17.176], [5.503, 5.965, 19.376], [1.391, 6.033, 13.06], [10.857, 4.814, 21.003], [8.398, 2.399, 19.787], [6.138, 9.484, 15.035], [8.856, 5.854, 12.716], [7.355, 4.582, 15.105], [6.522, 4.617, 12.784], [4.253, 0.328, 12.892], [3.145, 6.502, 14.903], [10.088, 8.376, 17.282], [4.776, 8.325, 19.119], [8.354, 2.752, 13.038], [9.393, 6.748, 15.148], [10.627, 10.11, 11.0], [3.242, 2.644, 13.839], [3.911, 8.584, 13.94], [4.578, 9.994, 16.739]]}, "run_times": ["melt and quench of 2 cells with the learned potential PET-MAD, 64 runs (164 atoms): 2,915 to 5,634 s each on 4 vCPUs (AMD EPYC, Intel Xeon).", "r²SCAN relaxation, 128 runs (164 atoms): 361 to 2,056 s each on 16 vCPUs (AMD EPYC, Intel Xeon).", "HSE06 single point, 4 runs (164 atoms): 862 to 1,192 s each on 16 vCPUs (AMD EPYC)."]}